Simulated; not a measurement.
{"formula": "LaThN2", "space_group": "R-3m", "property": "electric field gradients and quadrupole couplings", "method": {"name": "r²SCAN", "program": "dft", "known_error": "In our tests on 74 crystals, 83 quadrupole couplings of various elements lay typically 10% from the measured ones, and within 25% four times in five, though small ones can be far off."}, "notes": ["The gradients are for atoms at rest. Vzz is the tensor's principal value of largest size. A coupling is the size of eQVzz/h, for the isotope's tabulated quadrupole moment Q (Stone, IAEA, INDC(NDS)-0833, 2021).", "Spin–orbit coupling is left out, which can move the gradients at and beside Th. In our tests it moved some heavy elements' by next to nothing, and Bi's in Bi₂Se₃ by over half.", "We haven't compared a gradient at Th with measurement, so the known error doesn't cover it."], "caution": "Some of these results are doubtful; see the notes after them.", "values": {"sites": {"La": {"Vzz_1e21_V_per_m2": -6.57, "asymmetry": 0.0, "isotope": "139La", "quadrupole_coupling_size_MHz": 32.7, "highest_NQR_line_MHz": 7.02}, "Th": {"Vzz_1e21_V_per_m2": 19.7, "asymmetry": 0.0, "isotope": "229Th", "quadrupole_coupling_size_MHz": 1479, "highest_NQR_line_MHz": 444}, "N": {"Vzz_1e21_V_per_m2": 0.23, "asymmetry": 0.0, "Vzz_axis": "along c", "isotope": "14N", "quadrupole_coupling_size_MHz": 0.116, "highest_NQR_line_MHz": 0.087}}}, "structure": {"cell": {"a": 3.696, "c": 18.175}, "sites": [["La", "3a", 0, 0, 0], ["Th", "3b", 0, 0, 0.5], ["N", "6c", 0, 0, 0.2417]], "relaxed_in": "r²SCAN", "starting_structure": "a calculated one from the Materials Project"}, "ground_state": {"method": "r²SCAN", "program": "dft", "energy_above_hull_meV_per_atom": 0, "magnetic_order": "none"}, "notes_on_the_results": {"notes": ["By Löwdin's projections, N's p orbital along the axis of Vzz holds 1.37 electrons, and the two across it 1.38 each on average. These counts move charge from anions to cations, so they compare only between sites with like neighbours, and to about 0.03 electron. In our tests an imbalance of under 0.2 electron followed the gradient poorly.", "At La and Th, a coarser mesh of k-points may change the gradient by up to a quarter, or by 0.04 × 10²¹ V/m² where it is small.", "The remaining notes are on the crystal's structure and ground state.", "Learned potentials relaxed some other structures of this formula and put them higher, and DFT didn't calculate them, so one may still be lower."]}, "run_times": {"this_property": ["r²SCAN single point with electric field gradients (4 atoms, 13,500 k-points): 22 s on 16 vCPUs (Intel Xeon).", "r²SCAN single point with electric field gradients (4 atoms, 5,324 k-points): 21 s on 4 vCPUs (Intel Xeon).", "r²SCAN single point (4 atoms, 2,916 k-points): 22 s on 4 vCPUs (Intel Xeon).", "Together these used 8.7 vCPU-minutes."]}}